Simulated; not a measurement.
{"formula": "Ni2Zn3", "space_group": "R-3m", "property": "plasma frequency and Fermi velocity", "method": {"name": "r²SCAN", "program": "The DFT code and BoltzTraP2 26.3.1", "known_error": "In our tests on 28 metals, its plasma frequencies missed the measured ones by 13% in the median and were mostly too high, most of all in the magnets Fe and FeSn, at 1.7 and 2.6 times the measured."}, "notes": ["BoltzTraP2 interpolated the bands from 366 irreducible k-points. The sums over the Fermi surface are at 300 K, without spin–orbit coupling. The plasma frequency is Drude's, unscreened. All electrons are taken to have one mean free path λ, which isn't calculated. Correlations that make electrons heavier are left out."], "caution": "The crystal's structure or ground state is in some doubt; see the notes after the results.", "values": {"plasma_frequency_eV": 5.55, "rms_fermi_velocity_1e5_m_per_s": 6.9, "resistivity_times_mean_free_path_1e-16_ohm_m2": 11.4, "lowest_plasma_frequency_eV": 4.4, "highest_plasma_frequency_eV": 6.04, "resistivity_times_mean_free_path_along_best_axis_1e-16_ohm_m2": 9.93, "resistivity_times_mean_free_path_along_worst_axis_1e-16_ohm_m2": 16.2}, "structure": {"cell": {"a": 4.022, "c": 12.877}, "sites": [["Ni", "6c", 0, 0, 0.3994], ["Zn", "3a", 0, 0, 0], ["Zn", "6c", 0, 0, 0.2058]], "relaxed_in": "r²SCAN", "starting_structure": "a calculated one from the Alexandria database"}, "ground_state": {"method": "r²SCAN", "program": "dft", "energy_above_hull_meV_per_atom": 44, "magnetic_order": "none"}, "notes_on_the_results": {"notes": ["The plasma frequency is 6.04 eV in the ab plane and 4.40 along c, with a root mean square of 5.55. On their own k-mesh, these sums have 0.30 states per eV and atom at the Fermi level.", "The resistivity times λ is 9.93 × 10⁻¹⁶ Ω m² in the ab plane and 16.2 along c, with a harmonic mean of 11.4.", "The remaining notes are on the crystal's structure and ground state.", "Another structure of this formula, one from Alexandria in space group P4/mmm, lies 5 meV per atom below the crystal."]}, "run_times": {"this_property": ["r²SCAN single point with band energies, 3 runs (5 atoms, 800 k-points): from 12 s (bands at 165 k-points) to 18 s (bands at 320 k-points) on 4 vCPUs (AMD EPYC), summing to 47 s.", "BoltzTraP2, band interpolation and Boltzmann transport, 2 runs (5 atoms, 4 bands): 8 s (165 irreducible k-points) and 9 s (366 irreducible k-points) on 4 vCPUs (AMD EPYC).", "Together these used 4.3 vCPU-minutes."]}}